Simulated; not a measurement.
{"formula": "HfNi2", "space_group": "Fd-3m", "property": "orbital make-up of the electronic states", "method": {"name": "r²SCAN, with Löwdin's projections of the states", "program": "our DFT code", "known_error": "In our tests on 61 crystals, our DFT code and VASP agreed within 0.05 eV on a centre and 1 point on a share nine times in ten, but another choice of orbitals often changes a share by 10 to 60% of itself, and typically moves a centre by 0.1 eV, or by 0.3 for an early metal's d and 0.7 for a metal's p."}, "notes": ["Our DFT code projects the states on free atoms' orbitals, made orthogonal by Löwdin's method, and our own script averages over energy, so counts and shares are approximate.", "A shell's centre is the mean energy of the middle 80% of its filled states, over all its element's atoms, and its marks are the means around their 10% and 90% points. Its count includes its share of the bonds, so a formally empty shell has one too.", "Energies are from the Fermi level, and states are counted down to −12 eV, or −17 for Hf 5d. A shell may have gaps between its marks, so its centre is a mean and needn't be a level. Weight in a distant band can pull a mark far out, and the centre too.", "Densities of states are of both spins, and are converged to about 5%, except beside narrow peaks and in dips. Those at the Fermi level are averaged over about 0.1 eV, so beside a steep edge they take in its tail.", "The rest of the states lies in shells that aren't named, such as most elements' outer s, or in no orbital, as between the atoms. Most metals' empty p shells aren't projected on, so their neighbours' counts and shares take in part of that weight.", "These states are calculated without spin–orbit coupling, which would split Hf 5d."], "structure": {"origin_choice": 2, "cell": {"a": 6.864}, "sites": [["Hf", "8a", 0.125, 0.125, 0.125], ["Ni", "16d", 0.5, 0.5, 0.5]], "relaxed_in": "r²SCAN", "starting_structure": "a calculated one from the Materials Project"}, "values": {"filled_shells": {"Hf 5d": {"electrons_per_atom": 3.2, "centre_eV": -2.92, "lower_mark_eV": -5.1, "upper_mark_eV": -0.6}, "Ni 3d": {"electrons_per_atom": 8.8, "centre_eV": -2.37, "lower_mark_eV": -3.9, "upper_mark_eV": -0.9}}, "states_at_the_fermi_level_per_eV_per_atom": 0.57, "mean_states_per_eV_per_atom_in_ranges_from_the_fermi_level": {"−1.5 to 0 eV": 1.22, "−0.3 to 0 eV": 0.54, "0 to 0.3 eV": 0.55, "0 to 1.5 eV": 1.02}, "shares_at_the_fermi_level_percent": {"Ni 3d": 49, "Hf 5d": 33, "the rest": 18}, "states_at_the_fermi_level_per_eV_per_atom_of_its_element": {"Hf 5d": 0.56, "Ni 3d": 0.42}}, "ground_state": {"method": "r²SCAN", "program": "our DFT code", "energy_above_hull_meV_per_atom": 42, "magnetic_order": "none"}, "notes_on_the_results": {"notes": ["Within 1.5 eV of the Fermi level the density of states, per eV and atom and averaged over about 0.1 eV, is highest (2.82) at the lower end of that range. Within 1.5 eV of the Fermi level it is lowest (0.20) at +1.45 eV."]}, "run_times": {"this_property": ["Our DFT code, r²SCAN single point with density of states (6 atoms, 9×9×9 k-mesh, 17×17×17 k-mesh for the density of states): 11 s on 4 vCPUs (AMD EPYC)."]}}